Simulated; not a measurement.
{"formula": "Li8OsO6", "space_group": "P-1", "property": "Mössbauer parameters", "of": {"nucleus": "189Os"}, "method": {"name": "r²SCAN", "program": "dft", "known_error": "These runs use the DFT code's usual PAW data, as the ground state did."}, "notes": ["The parameters are for atoms at rest. Velocities are for the γ ray of 36.2 keV. The coupling is eQVzz, for the ground level's tabulated quadrupole moment Q of +860 mb (Stone, IAEA, INDC(NDS)-0833, 2021).", "The hyperfine field rests on the calculated magnetic order, leaves out its orbital and dipolar parts, which can be as large, and isn't given as a value. It has hardly been tested at this nucleus, and may be several times off.", "The isomer shift is against a source of ¹⁸⁹Ir, from the density at the nucleus by a straight line that is fitted to the measured shifts of 5 sites. So few sites, none of them in an alloy, make the known error itself unsure, and three of them are complex ions, which we calculated in salts of our own choice. We haven't compared this nucleus's calculated couplings with measured ones.", "Spin–orbit coupling is left out, which can move the gradients at and beside Os. In our tests it moved some heavy elements' by next to nothing, and Bi's in Bi₂Se₃ by over half.", "The gradients are those of the magnetic state, whose order, uneven filling of the orbitals or slight distortion can give a site a gradient or an asymmetry that the structure's symmetry forbids.", "The gradient at Os depends on how its open d shell is filled, which spin–orbit coupling, left out here, can change. In our tests on four salts of Fe with nearly degenerate d orbitals, the splittings were mostly 1.6 to 3 times too large.", "The remaining notes are on the crystal's structure and ground state.", "With spin–orbit coupling a gap in r²SCAN is usually too narrow, so it needn't be nearer the real one than the gap without.", "The magnetic orders were compared without spin–orbit coupling, which is strong on Os, and can change which is lowest.", "r²SCAN can choose the wrong magnetic order, or give one to a crystal that really has none."], "caution": "The crystal's structure or ground state is in some doubt; see the notes after the results.", "structure": {"cell": {"a": 5.312, "b": 5.409, "c": 5.852, "alpha": 90.88, "beta": 116.39, "gamma": 119.15}, "sites": [["Li", "2i", 0.1315, 0.2351, 0.6442], ["Li", "2i", 0.2568, 0.4912, 0.3605], ["Li", "2i", 0.304, 0.6375, 0.9772], ["Li", "2i", 0.4191, 0.8994, 0.6531], ["Os", "1a", 0, 0, 0], ["O", "2i", 0.134, 0.9062, 0.7578], ["O", "2i", 0.1524, 0.7623, 0.2411], ["O", "2i", 0.477, 0.3891, 0.2376]], "relaxed_in": "r²SCAN", "starting_structure": "a calculated one from the Open Quantum Materials Database"}, "values": {"sites": {"Os": {"isomer_shift_mm_per_s": 1.0, "quadrupole_coupling_mm_per_s": 17.72, "Vzz_1e21_V_per_m2": 24.9, "asymmetry": 0.45, "Vzz_axis": "at 21° to its shortest bond (to O)", "contact_hyperfine_field_T": null}}}, "ground_state": {"method": "r²SCAN", "program": "dft", "energy_above_hull_meV_per_atom": 46, "magnetic_order": "antiferromagnetic"}, "notes_on_the_results": {"notes": ["At Os the calculation gives a contact hyperfine field of size 72.9 T.", "By Löwdin's projections in the DFT code, Os's d orbitals hold 6.10 electrons, and dxy + dx²−y² − (dxz + dyz)/2 − dz² is +0.64, with z along the axis of Vzz. These counts move charge from anions to cations, so they compare only between sites with like neighbours, and to about 0.03 electron. A positive imbalance makes Vzz more positive, but uneven p orbitals, which aren't counted, often outweigh it.", "The remaining notes are on the crystal's structure and ground state.", "The crystal's relaxation began in space group R-3 with 15 atoms in the primitive cell, and didn't keep that symmetry.", "Without a U, the gap in r²SCAN of a compound with moments on an open d shell can be several times too narrow.", "By the formula's charges, its Os has four 5d electrons, and in an octahedron spin–orbit coupling usually leaves such an ion with no moment (J = 0). So the real crystal may well have no moments on Os, and no order of them. In our tests K₂OsBr₆ and Ba₂YIrO₆ kept their moments even with the coupling, though both are really non-magnetic (Warzanowski et al., doi:10.1103/PhysRevB.108.125120, 2023; and Hammerath et al., arXiv:1707.06027, 2017)."]}, "run_times": {"this_property": ["r²SCAN single point with electric field gradients (30 atoms, 160 k-points, spin-polarised): 22 s on 16 vCPUs (Intel Xeon).", "r²SCAN single point (30 atoms, 160 k-points, spin-polarised): 80 s on 16 vCPUs (Intel Xeon).", "Together these used 27 vCPU-minutes."]}}